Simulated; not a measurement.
{"formula": "La2Co7", "space_group": "R-3m", "property": "magnetic ground state among collinear orders", "method": {"name": "r²SCAN", "program": "dft", "known_error": "On metals of V to Ni other than oxides and halides in our tests, it told rightly whether a magnet has a net moment or is an antiferromagnet in 82 of 96, made strong magnets' net moments 14% too large on average, and gave moments to 13 of 22 that have no magnetic order. Its competing phases and elements may have used one too. Put on one zero, their energies agreed within 0.13 meV per atom in nine of ten, but about one magnetic run in fifty ended in another state."}, "notes": ["The moments are spins alone, and a site's is that within a sphere whose radius is about 0.4 of its atom's shortest bond.", "A label such as La1 counts that element's sites, in the structure's order.", "Moments that are too large can reverse the polarisation's sign, as they do in iron.", "r²SCAN puts the magnetic metals Cr, Fe and Co too low in energy beside many of their compounds, so one that has been made can seem unstable, most of all where that element is among its competing phases.", "In our tests r²SCAN made most magnetic metals' net moments too large, a few by over half. A weak moment can be several times too large, and even a large one may not be real."], "caution": "Some of these results are doubtful; see the notes after them.", "structure": {"cell": {"a": 5.161, "c": 36.141}, "sites": [["La", "6c", 0, 0, 0.3497], ["La", "6c", 0, 0, 0.4489], ["Co", "3a", 0, 0, 0], ["Co", "6c", 0, 0, 0.1169], ["Co", "6c", 0, 0, 0.2249], ["Co", "9d", 0.5, 0, 0.5], ["Co", "18h", 0.1568, 0.8432, 0.9397]], "relaxed_in": "r²SCAN", "starting_structure": "a calculated one from the Materials Project"}, "values": {"magnetic_order": "ferromagnetic", "kind_of_order_is_decided_in_this_method": true, "net_moment_μB_per_formula_unit": 9.66, "magnetisation_T": 0.81, "site_moments_μB": {"La1": -0.34, "La2": -0.28, "Co1": 1.44, "Co2": 1.88, "Co3": 1.83, "Co4": 1.77, "Co5": 1.65}, "spin_polarisation_at_fermi_level_percent": -69, "list_of_orders": [{"order": "parallel spins", "energy_meV_per_magnetic_atom": 0}, {"order": "spins opposed in none of the Co2–Co4 pairs at 2.34 Å, none of the Co3–Co5 pairs at 2.35 Å, none of the Co2–Co5 pairs at 2.48 Å and half of the Co1–Co5 pairs at 2.59 Å", "energy_meV_per_magnetic_atom": 16.2}, {"order": "spins opposed in none of the Co2–Co4 pairs at 2.34 Å, none of the Co3–Co5 pairs at 2.35 Å, all of the Co2–Co5 pairs at 2.48 Å and none of the Co1–Co5 pairs at 2.59 Å", "energy_meV_per_magnetic_atom": 84}, {"order": "spins opposed in all of the Co2–Co4 pairs at 2.34 Å, none of the Co3–Co5 pairs at 2.35 Å, none of the Co2–Co5 pairs at 2.48 Å and none of the Co1–Co5 pairs at 2.59 Å", "energy_meV_per_magnetic_atom": 113}]}, "measured": ["Measured on La2Co7 (P63/mmc): saturation moment per atom 0.733 μB."], "ground_state": {"method": "r²SCAN", "program": "dft", "energy_above_hull_meV_per_atom": 91}, "notes_on_the_results": {"notes": ["By their coarse meshes of k-points, the list's energies can be several meV off.", "The polarisation is averaged over about 0.1 eV, and is negative since it favours the minority spin.", "The opposed moments on La are too small to count in the order's name, and over 0.5 μB they would make it ferrimagnetic.", "This is the lowest state found from 17 collinear starts. The list's distances and energies, per Co, are from rougher runs with fewer k-points, on the structure relaxed from parallel spins. With the two compared states relaxed and with the full k-points, the best other state lies 13.2 meV per Co higher. The list leaves out further states, from +126 up."]}}